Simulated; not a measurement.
{"formula": "Sr3Ga2O6", "space_group": "I4/mmm", "property": "point defect", "of": {"defect": "Ga on Sr's site", "site": ["Sr", "2a", 0, 0, 0]}, "method": {"name": "DD-RSH-CAM supercell at one k-point, with the atoms held where r²SCAN left them after a search in PBEsol, and corrected for its size", "program": "VASP 6.6.1, with our DFT code for the band gap and the permittivities, and pydefect 0.10.1 for the correction", "known_error": "This sort of defect wasn't checked systematically, but donors' levels deeper than 0.1 eV were 0.4 eV from measured ones on average, and anion vacancies' 0.2 eV."}, "notes": ["Charges from +1 to −1 were calculated, in a supercell of 99 atoms whose images lie 11.6 Å apart. There, at one mean-value k-point, away from Γ, VASP relaxed twelve defect structures with PBEsol, and then, with r²SCAN, the best at each charge that the defect held. A relaxation stops, often at its first step in the second functional, once it is predicted to gain under 4 meV more in the first or 8 meV in the second, and that gain is counted. One that runs out of steps may have up to 50 meV left. The size correction (after Kumagai and Oba) uses a static permittivity of 11.2 to 17.3 by axis. Of two sites it is on the one that is lowest at a charge of +1, by 0.72 eV in PBEsol. Its other charges were started only there, and on another site its levels may differ.", "Only the nearest neighbours are listed, so longer bonds may be left out.", "The remaining notes are on the crystal's structure and ground state.", "The gap in r²SCAN is typically 20 to 30% too narrow, by our tests."], "values": {"host_band_gap_eV": 4.33, "stable_charges": [1, 0, -1], "transition_levels": [{"charges": "+1/0", "above_valence_band_eV": 4.31, "below_conduction_band_eV": 0.02, "kind": "shallow donor"}, {"charges": "0/-1", "above_valence_band_eV": 4.31, "below_conduction_band_eV": 0.02}]}, "structure": {"cell": {"a": 3.851, "c": 20.169}, "sites": [["Sr", "2a", 0, 0, 0], ["Sr", "4e", 0, 0, 0.1816], ["Ga", "4e", 0, 0, 0.3962], ["O", "4e", 0, 0, 0.3037], ["O", "8g", 0, 0.5, 0.0845]], "relaxed_in": "r²SCAN", "starting_structure": "a calculated one from the Open Quantum Materials Database"}, "ground_state": {"method": "r²SCAN", "program": "our DFT code", "energy_above_hull_meV_per_atom": 16, "magnetic_order": "none"}, "notes_on_the_results": {"notes": ["VASP then ran DD-RSH-CAM on three of the defect's structures and on the perfect cell, with the atoms held. Those are the states that were stable in r²SCAN or might become so, and the hybrid hasn't tested any other charge. The valence-band top is the perfect cell's highest level, moved by r²SCAN's step from its k-point to the true top, and the gap of 4.3 eV is DD-RSH-CAM's by our DFT code. DD-RSH-CAM's share of exact exchange falls from 100% at short range to 26% at long range, which is the inverse of the crystal's electronic permittivity, and is half way between at 0.3 Å.", "As the Fermi level rises through the gap, the defect's charge goes from +1 to 0, then −1. (+1/0) is shallow: no deeper state of its electron was found, and a hydrogen-like model with a calculated band mass of 0.39 free-electron masses binds it by roughly 0.024 eV. (0/−1) lies 4.31 eV above the valence-band top and 0.02 eV below the conduction-band bottom.", "Counting from the valence-band top, the study from r²SCAN's energies, in HSE06's gap of 2.8 eV, has (+1/0) shallow, about 0.024 eV from the conduction-band bottom by a hydrogen-like model.", "At a charge of +1, it has 5 O at 1.96 to 2.76 Å, where Sr had 8 O at 2.57 Å (of which 3 O are now 2.78 Å away). At a charge of −1, it has 8 O at 2.59 to 2.77 Å, where Sr had 8 O at 2.57 Å.", "In DD-RSH-CAM some of the charge is in a band at a charge of 0, so that state is left out.", "These further numbers aren't settled. A state at a charge of 0 isn't counted, since some of the charge is in a band. If it is counted, then by DD-RSH-CAM's own states, at +1, 0 and −1, (+1/0) lies 0.02 eV inside the conduction band. The energy of so spread an electron depends on the cell. At its one k-point, the perfect crystal's lowest empty level lies 0.37 eV above the conduction-band bottom, and the electron gains up to 0.42 eV by exchange with itself.", "A shallow level's depth isn't the hybrid's own, since the model takes its mass and permittivity from the study in r²SCAN. The level (0/−1) lies so near the conduction-band bottom that the charge −1 may not be stable. In our tests on nine oxides of Zn, Cd or main-group metals, DD-RSH-CAM's gap was always wider than the measured one, by 0.7 eV on average. So this gap may be too wide, and levels may lie nearer one edge or both than is given."]}, "run_times": {"this_property": ["Our DFT code, r²SCAN DFPT permittivity and Born charges with their ground state (11 atoms, 100 k-points, further k-points of its own for the field's response): 11 s on 16 vCPUs (AMD EPYC).", "Our DFT code, RPA@r²SCAN dielectric matrix at one q-point with its ground state (11 atoms, 9 k-points, 1,342 empty bands, 150 eV screening cutoff): 22 s on 16 vCPUs (AMD EPYC).", "Our DFT code, DD-RSH-CAM single point (11 atoms, 72 k-points): 24 s on 16 vCPUs (AMD EPYC).", "Our DFT code, DD-RSH-CAM's screened stand-in single point with band energies (11 atoms, 72 k-points, bands at 1 k-point): 26 s on 16 vCPUs (AMD EPYC).", "Our DFT code, r²SCAN single point (11 atoms, 72 k-points): 7 s on 4 vCPUs (AMD EPYC).", "Our DFT code, HSE06 single point with band energies (11 atoms, 72 k-points, bands at 1 k-point): 27 s on 16 vCPUs (AMD EPYC).", "Our DFT code, r²SCAN single point with band energies (11 atoms, 144 k-points, bands at 4 k-points): 6 s on 4 vCPUs (AMD EPYC).", "Our DFT code, r²SCAN DFPT Γ-point phonons, permittivity and Born charges with their ground state (11 atoms, 100 k-points, further k-points of its own for the field's response): 22 s on 16 vCPUs (AMD EPYC).", "pydefect, finite-size charge corrections, 14 runs: 2 to 3 s each on 4 vCPUs, summing to 30 s.", "Its runs, timed or not, include those on the perfect crystal, and the semilocal search for the defect's structures."]}}